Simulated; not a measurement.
{"formula": "La3Ti2O7", "space_group": "I4/mmm", "property": "surface energy and work function", "of": {"face": "(1 0 1)", "terminations": ["La, with O at 0.38 Å, La at 0.71 Å and O at 1.15 Å beneath it as cut", "O, with La at 0.34 Å, O at 0.77 Å and TiO at 1.18 Å beneath it as cut"]}, "method": {"name": "r²SCAN on a slab", "program": "dft", "known_error": "In our r²SCAN tests on four faces of Fe and Ni, work functions were 0.25 to 1.0 eV too low, and Fe's mean surface energy matched measurement; other magnets' are untested."}, "notes": ["The surface stress is rough: in our test on one face of a metal, it went from 0.8 to 1.9 N/m with the mesh and the thickness.", "The moments are sizes, for each element's outermost atoms, however deep those lie. Each is within a sphere whose radius is about 0.4 of its atom's shortest bond, so a change in that bond at the face changes the value by that alone.", "The cut breaks 29.3 La–O (2.66 to 2.80 Å) and 4.9 Ti–O (1.96 Å) bonds per nm², for the two new faces together.", "The slab's two sides differ, so its energy and stress are their means, and any pair of numbers is in the order of the terminations.", "The slab's atoms weren't shaken in DFT, so any distortion that orders the orbitals at the face may have been missed. In our tests with a U on six faces whose ions have a choice of orbitals, shaking lowered two surface energies, by 12 and 23%.", "The slab is bare and stoichiometric. A learned potential (PET-OMat) chose its cut and starting positions, from which r²SCAN relaxed it, with its middle held. A reconstruction may have been missed, and no other thickness was tried.", "The remaining notes are on the crystal's structure and ground state.", "Without a U, r²SCAN can turn an insulating oxide or halide with moments into a metal.", "r²SCAN can give a metal moments that are too large, or that the real one lacks, and can choose the wrong order."], "caution": "Some of these results are doubtful; see the notes after them.", "structure": {"cell": {"a": 3.924, "c": 20.527}, "sites": [["La", "2a", 0, 0, 0], ["La", "4e", 0, 0, 0.1846], ["Ti", "4e", 0, 0, 0.4032], ["O", "2b", 0, 0, 0.5], ["O", "4e", 0, 0, 0.2984], ["O", "8g", 0, 0.5, 0.0973]], "relaxed_in": "r²SCAN", "starting_structure": "a calculated one from the Alexandria database", "slab": {"atoms": 36, "thickness_A": 11.6, "surface_cell": {"a": 3.92, "b": 10.63, "gamma": 100.6}}}, "values": {"mean_surface_energy_J_per_m2": 1.06, "work_function_eV": [2.57, 1.62], "mean_tensile_surface_stress_averaged_over_directions_N_per_m": 0.6, "outer_atoms_move_out_from_slab_middle_A": [{"La": -0.34}, {"O": -0.13}], "moment_within_spheres_of_topmost_atoms_μB": [{"Ti": 0.67}, {"Ti": 0.7}], "their_moment_within_spheres_in_the_crystal_μB": [{"Ti": 0.43}, {"Ti": 0.43}]}, "ground_state": {"method": "r²SCAN", "program": "dft", "energy_above_hull_meV_per_atom": 73, "magnetic_order": "antiferromagnetic"}, "notes_on_the_results": {"notes": ["Those differ slightly, which adds to the error of any difference between the runs, and can by itself fail a check.", "The slab was started in the crystal's magnetic order, and no other was tried, but the spins of some Ti atoms near a face turned over.", "In r²SCAN+U (U = 1.4 eV on Ti) the crystal is a metal. Here it's relaxed and cut without the U, which our slabs keep only for closed shells, or for magnets with a clear gap. The slab's d or f electrons may still have settled in other orbitals than the crystal's, which isn't checked directly.", "Another cut of this face gives 1.06 J/m²."]}, "run_times": {"this_property": ["The learned potential PET-OMat, first guess at the structure, which DFT may not use (12 atoms): 7 s on 4 vCPUs (Intel Xeon).", "The learned potential PET-OMat, screening and relaxations of candidate slabs, 4 runs: from 88 s (at most 96 atoms, 1 face) to 7.1 min (at most 96 atoms, 13 faces) on 16 vCPUs (AMD EPYC), summing to 15 min.", "r²SCAN relaxation in a fixed cell, 3 runs (spin-polarised, cell with vacuum): from 4.8 min (48 atoms, 50 k-points, 6 steps) to 17 min (72 atoms, 20 k-points, 8 steps) on 16 vCPUs (AMD EPYC), summing to 34 min.", "r²SCAN single point, 9 runs (spin-polarised): from 68 s (12 atoms, 1,372 k-points) to 12 min (72 atoms, 42 k-points, cell with vacuum) on 16 vCPUs, summing to 47 min.", "r²SCAN relaxation in a fixed cell, 2 runs (spin-polarised, cell with vacuum): 9.8 min (24 atoms, 100 k-points, 5 steps) and 39 min (36 atoms, 40 k-points, 11 steps) on 16 vCPUs (AMD EPYC).", "r²SCAN single point (24 atoms, 196 k-points, spin-polarised, cell with vacuum): 5.5 min on 16 vCPUs (Intel Xeon).", "Together these used 40 vCPU-hours.", "These runs were for 5 cuts of its faces together."]}}